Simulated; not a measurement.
{"formula": "La3NbO7", "space_group": "C222_1", "property": "Raman spectrum", "method": {"name": "harmonic modes at Γ, from force constants, Born charges and Raman tensors by perturbation theory in r²SCAN, with Placzek's formula for a powder's areas at 532 nm and 300 K, off resonance", "program": "The DFT code, with our own scripts for the modes, their symmetries and their areas", "known_error": "In our tests on 40 insulators, half of 110 measured Raman lines were met within 1.4%, and nine in ten within 7%; none of those crystals had an imaginary mode at Γ."}, "notes": ["Strongest means of largest area. Widths aren't calculated, and a narrow line may stand taller.", "A mode whose frequency is imaginary or zero has no Raman strength.", "Only a few kinds of bond are examined in naming a mode's motion, so it may also stretch others.", "Polar modes are given at their transverse frequencies, with only the Raman area that is scattered within about 15 cm⁻¹ of those. Their longitudinal and oblique waves scatter at other frequencies, and are left out of the lines, the total and the shares.", "A negative frequency is an imaginary one.", "Stability away from Γ wasn't calculated.", "The remaining notes are on the crystal's structure and ground state.", "In a wide-gap oxide of Ti, V, Nb, Ta, Mo or W, the gap in r²SCAN is typically 0 to 15% below the measured edge of absorption, by our tests."], "caution": "Some of these results are doubtful; see the notes after them.", "values": {"lines_allowed_by_symmetry": 63, "strongest_line_cm-1": null, "strongest_line_percent_of_area": null, "strongest_line_efficiency_1e-9_per_cm_per_sr": null, "total_efficiency_1e-9_per_cm_per_sr": null, "lines": [{"frequency_cm-1": -64, "symmetry": "B1", "area_percent_of_strongest": null, "kinetic_energy_and_motion": "Nb 84%"}, {"frequency_cm-1": 55, "symmetry": "A", "area_percent_of_strongest": null, "kinetic_energy_and_motion": "La 91%"}, {"frequency_cm-1": 60, "symmetry": "B3", "area_percent_of_strongest": null, "kinetic_energy_and_motion": "La 91%"}, {"frequency_cm-1": 74, "symmetry": "B1", "area_percent_of_strongest": null, "kinetic_energy_and_motion": "La 86%"}, {"frequency_cm-1": 85, "symmetry": "A", "area_percent_of_strongest": null, "kinetic_energy_and_motion": "La 90%"}, {"frequency_cm-1": 86, "symmetry": "B2", "area_percent_of_strongest": null, "kinetic_energy_and_motion": "La 71%, Nb 18%"}, {"frequency_cm-1": 94, "symmetry": "B1", "area_percent_of_strongest": null, "kinetic_energy_and_motion": "La 82%, O 16%"}, {"frequency_cm-1": 100, "symmetry": "B3", "area_percent_of_strongest": null, "kinetic_energy_and_motion": "La 72%, O 27%"}, {"frequency_cm-1": 116, "symmetry": "B2", "area_percent_of_strongest": null, "kinetic_energy_and_motion": "O 76%, La 23%"}, {"frequency_cm-1": 120, "symmetry": "A", "area_percent_of_strongest": null, "kinetic_energy_and_motion": "La 98%"}, {"frequency_cm-1": 124, "symmetry": "B1", "area_percent_of_strongest": null, "kinetic_energy_and_motion": "La 78%, O 20%"}, {"frequency_cm-1": 127, "symmetry": "B1", "area_percent_of_strongest": null, "kinetic_energy_and_motion": "La 87%"}, {"frequency_cm-1": 144, "symmetry": "B1", "area_percent_of_strongest": null, "kinetic_energy_and_motion": "La 50%, O 48%"}, {"frequency_cm-1": 150, "symmetry": "B3", "area_percent_of_strongest": null, "kinetic_energy_and_motion": "La 45%, Nb 30%, O 25%"}, {"frequency_cm-1": 153, "symmetry": "A", "area_percent_of_strongest": null, "kinetic_energy_and_motion": "O 52%, Nb 38%"}, {"frequency_cm-1": 163, "symmetry": "B2", "area_percent_of_strongest": null, "kinetic_energy_and_motion": "La 63%, O 29%"}, {"frequency_cm-1": 174, "symmetry": "B2", "area_percent_of_strongest": null, "kinetic_energy_and_motion": "La 64%, O 32%"}, {"frequency_cm-1": 179, "symmetry": "B1", "area_percent_of_strongest": null, "kinetic_energy_and_motion": "Nb 52%, O 42%"}, {"frequency_cm-1": 181, "symmetry": "A", "area_percent_of_strongest": null, "kinetic_energy_and_motion": "La 85%"}, {"frequency_cm-1": 181, "symmetry": "B3", "area_percent_of_strongest": null, "kinetic_energy_and_motion": "La 97%"}, {"frequency_cm-1": 188, "symmetry": "B2", "area_percent_of_strongest": null, "kinetic_energy_and_motion": "La 86%"}, {"frequency_cm-1": 203, "symmetry": "B1", "area_percent_of_strongest": null, "kinetic_energy_and_motion": "O 81%, La 17%"}, {"frequency_cm-1": 205, "symmetry": "B2", "area_percent_of_strongest": null, "kinetic_energy_and_motion": "O 56%, La 39%"}, {"frequency_cm-1": 218, "symmetry": "B1", "area_percent_of_strongest": null, "kinetic_energy_and_motion": "O 97%"}, {"frequency_cm-1": 228, "symmetry": "A", "area_percent_of_strongest": null, "kinetic_energy_and_motion": "O 98%"}, {"frequency_cm-1": 243, "symmetry": "B2", "area_percent_of_strongest": null, "kinetic_energy_and_motion": "O 56%, La 37%"}, {"frequency_cm-1": 244, "symmetry": "B3", "area_percent_of_strongest": null, "kinetic_energy_and_motion": "O 90%"}, {"frequency_cm-1": 250, "symmetry": "B1", "area_percent_of_strongest": null, "kinetic_energy_and_motion": "O 89%"}, {"frequency_cm-1": 254, "symmetry": "B1", "area_percent_of_strongest": null, "kinetic_energy_and_motion": "O 92%"}, {"frequency_cm-1": 258, "symmetry": "B2", "area_percent_of_strongest": null, "kinetic_energy_and_motion": "Nb 62%, O 21%, La 16%"}, {"frequency_cm-1": 270, "symmetry": "B2", "area_percent_of_strongest": null, "kinetic_energy_and_motion": "O 75%, La 18%"}, {"frequency_cm-1": 270, "symmetry": "A", "area_percent_of_strongest": null, "kinetic_energy_and_motion": "O 84%"}, {"frequency_cm-1": 287, "symmetry": "B3", "area_percent_of_strongest": null, "kinetic_energy_and_motion": "O 100%"}, {"frequency_cm-1": 295, "symmetry": "A", "area_percent_of_strongest": null, "kinetic_energy_and_motion": "O 84%"}, {"frequency_cm-1": 300, "symmetry": "B3", "area_percent_of_strongest": null, "kinetic_energy_and_motion": "O 95%"}, {"frequency_cm-1": 302, "symmetry": "B1", "area_percent_of_strongest": null, "kinetic_energy_and_motion": "O 79%, Nb 20%"}, {"frequency_cm-1": 318, "symmetry": "A", "area_percent_of_strongest": null, "kinetic_energy_and_motion": "O 56%, Nb 40%"}, {"frequency_cm-1": 324, "symmetry": "B3", "area_percent_of_strongest": null, "kinetic_energy_and_motion": "O 68%, Nb 24%"}, {"frequency_cm-1": 342, "symmetry": "B3", "area_percent_of_strongest": null, "kinetic_energy_and_motion": "O 99%"}, {"frequency_cm-1": 344, "symmetry": "B2", "area_percent_of_strongest": null, "kinetic_energy_and_motion": "O 92%"}, {"frequency_cm-1": 348, "symmetry": "B3", "area_percent_of_strongest": null, "kinetic_energy_and_motion": "O 99%"}, {"frequency_cm-1": 357, "symmetry": "B1", "area_percent_of_strongest": null, "kinetic_energy_and_motion": "O 96%"}, {"frequency_cm-1": 358, "symmetry": "B2", "area_percent_of_strongest": null, "kinetic_energy_and_motion": "O 63%, Nb 31%"}, {"frequency_cm-1": 368, "symmetry": "A", "area_percent_of_strongest": null, "kinetic_energy_and_motion": "O 98%"}, {"frequency_cm-1": 369, "symmetry": "B2", "area_percent_of_strongest": null, "kinetic_energy_and_motion": "O 74%, Nb 22%"}, {"frequency_cm-1": 387, "symmetry": "B1", "area_percent_of_strongest": null, "kinetic_energy_and_motion": "O 95%; stretches Nb–O"}, {"frequency_cm-1": 397, "symmetry": "A", "area_percent_of_strongest": null, "kinetic_energy_and_motion": "O 100%"}, {"frequency_cm-1": 402, "symmetry": "B3", "area_percent_of_strongest": null, "kinetic_energy_and_motion": "O 78%, Nb 17%"}, {"frequency_cm-1": 414, "symmetry": "B2", "area_percent_of_strongest": null, "kinetic_energy_and_motion": "O 96%"}, {"frequency_cm-1": 424, "symmetry": "B1", "area_percent_of_strongest": null, "kinetic_energy_and_motion": "O 95%"}, {"frequency_cm-1": 428, "symmetry": "B3", "area_percent_of_strongest": null, "kinetic_energy_and_motion": "O 100%"}, {"frequency_cm-1": 441, "symmetry": "B1", "area_percent_of_strongest": null, "kinetic_energy_and_motion": "O 98%"}, {"frequency_cm-1": 461, "symmetry": "A", "area_percent_of_strongest": null, "kinetic_energy_and_motion": "O 96%; stretches Nb–O"}, {"frequency_cm-1": 462, "symmetry": "B3", "area_percent_of_strongest": null, "kinetic_energy_and_motion": "O 97%"}, {"frequency_cm-1": 504, "symmetry": "A", "area_percent_of_strongest": null, "kinetic_energy_and_motion": "O 100%"}, {"frequency_cm-1": 512, "symmetry": "B2", "area_percent_of_strongest": null, "kinetic_energy_and_motion": "O 93%"}, {"frequency_cm-1": 531, "symmetry": "B3", "area_percent_of_strongest": null, "kinetic_energy_and_motion": "O 100%"}, {"frequency_cm-1": 536, "symmetry": "B1", "area_percent_of_strongest": null, "kinetic_energy_and_motion": "O 100%; stretches Nb–O"}, {"frequency_cm-1": 549, "symmetry": "B2", "area_percent_of_strongest": null, "kinetic_energy_and_motion": "O 93%; stretches Nb–O"}, {"frequency_cm-1": 555, "symmetry": "B3", "area_percent_of_strongest": null, "kinetic_energy_and_motion": "O 98%; stretches Nb–O"}, {"frequency_cm-1": 621, "symmetry": "B1", "area_percent_of_strongest": null, "kinetic_energy_and_motion": "O 99%; stretches Nb–O"}, {"frequency_cm-1": 710, "symmetry": "A", "area_percent_of_strongest": null, "kinetic_energy_and_motion": "O 100%; stretches Nb–O"}, {"frequency_cm-1": 784, "symmetry": "B3", "area_percent_of_strongest": null, "kinetic_energy_and_motion": "O 100%; stretches Nb–O"}], "optical_modes_by_where_symmetry_allows_them": {"Raman": "14A", "Raman and infrared": "18B1 + 15B2 + 16B3"}, "mean_electronic_permittivity": 4.59}, "structure": {"cell": {"a": 7.774, "b": 11.052, "c": 7.824}, "sites": [["La", "4a", 0.0198, 0, 0], ["La", "8c", 0.2339, 0.2672, 0.7556], ["Nb", "4a", 0.5009, 0, 0], ["O", "4b", 0, 0.1285, 0.25], ["O", "4b", 0, 0.552, 0.25], ["O", "4b", 0, 0.8655, 0.25], ["O", "8c", 0.1779, 0.3772, 0.0333], ["O", "8c", 0.1963, 0.38, 0.478]], "relaxed_in": "r²SCAN", "starting_structure": "a calculated one from the Alexandria database"}, "ground_state": {"method": "r²SCAN", "program": "dft", "energy_above_hull_meV_per_atom": 8, "magnetic_order": "none"}, "notes_on_the_results": {"notes": ["By the unsettled areas, the line of largest area above 50 cm⁻¹, at 710 cm⁻¹ and of symmetry A, has an efficiency of 213 × 10⁻⁹ per cm and steradian, and 17% of the area of all the transverse lines above 50 cm⁻¹. Together, they have 1230 × 10⁻⁹ per cm and steradian.", "The line at 342 cm⁻¹ is 84% as strong as the strongest, so a small error could make them change places.", "No strongest line or area counts as a value, since the structure is unstable as calculated.", "In the vibration at 710 cm⁻¹, with the largest move of an atom taken as 0.1 Å, the first-order changes of length include 0.00 to +0.10 Å for Nb–O (1.95 to 2.04 Å long, and changing most at 1.95) and −0.08 to 0.00 Å for La–O (2.34 to 2.70 Å long, and changing most at 2.46).", "For the three strongest lines by the unsettled areas, the sites with at least 15% of the kinetic energy are: O4 (62%) and O5 (37%) in the A line at 710 cm⁻¹; O4 (49%) and O5 (35%) in the B3 line at 342 cm⁻¹; La1 (63%) and La2 (28%) in the A line at 55 cm⁻¹. An element's sites are numbered in the structure's order.", "An imaginary frequency means that in r²SCAN the crystal would distort along that vibration. Moving the atoms along the vibration at 64i cm⁻¹ would lower the space group to P2_1.", "The remaining notes are on the crystal's structure and ground state.", "The crystal lies 8 meV per atom above another structure of this formula, a measured one (COD 1001651) in space group Pnma."]}, "run_times": {"this_property": ["r²SCAN DFPT Γ-point phonons, permittivity and Born charges with their ground state (22 atoms, 36 k-points, further k-points of its own for the field's response): 70 s on 16 vCPUs (AMD EPYC).", "r²SCAN DFPT Raman tensors and χ⁽²⁾ with their ground state (22 atoms, 18 k-points, 100-point k-mesh for the density and further k-points of its own for the field's response): 8.1 min on 16 vCPUs (AMD EPYC).", "Together these used 2.5 vCPU-hours."]}}